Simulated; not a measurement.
{"formula": "LaCu3Ge", "space_group": "Cmcm", "property": "electric field gradients and quadrupole couplings", "method": {"name": "r²SCAN", "program": "dft", "known_error": "In our tests on 74 crystals, 83 quadrupole couplings of various elements lay typically 10% from the measured ones, and within 25% four times in five, though small ones can be far off."}, "notes": ["The gradients are for atoms at rest. Vzz is the tensor's principal value of largest size. A coupling is the size of eQVzz/h, for the isotope's tabulated quadrupole moment Q (Stone, IAEA, INDC(NDS)-0833, 2021). A site's number counts its element's sites in the structure's order."], "caution": "Some of these results are doubtful; see the notes after them.", "values": {"sites": {"La": {"Vzz_1e21_V_per_m2": -2.84, "asymmetry": 0.37, "isotope": "139La", "quadrupole_coupling_size_MHz": 14.2, "highest_NQR_line_MHz": 2.99}, "Cu1": {"Vzz_1e21_V_per_m2": -0.86, "asymmetry": 0.66, "Vzz_axis": "along b (towards a neighbouring Ge)", "isotope": "63Cu", "quadrupole_coupling_size_MHz": 4.59, "highest_NQR_line_MHz": 2.46}, "Cu2": {"Vzz_1e21_V_per_m2": 3.79, "asymmetry": 0.11, "Vzz_axis": "at 85° to its shortest bond (to Ge)", "isotope": "63Cu", "quadrupole_coupling_size_MHz": 20.2, "highest_NQR_line_MHz": 10.1}, "Ge": {"Vzz_1e21_V_per_m2": -5.49, "asymmetry": 0.83, "isotope": "73Ge", "quadrupole_coupling_size_MHz": 26.0, "highest_NQR_line_MHz": 4.09}}}, "structure": {"cell": {"a": 6.181, "b": 9.638, "c": 5.936}, "sites": [["La", "4c", 0, 0.2322, 0.25], ["Cu", "4c", 0, 0.9011, 0.25], ["Cu", "8e", 0.2847, 0, 0], ["Ge", "4c", 0, 0.649, 0.25]], "relaxed_in": "r²SCAN", "starting_structure": "a calculated one from the Alexandria database"}, "ground_state": {"method": "r²SCAN", "program": "dft", "energy_above_hull_meV_per_atom": 96, "magnetic_order": "none"}, "notes_on_the_results": {"notes": ["By Löwdin's projections, Cu1's d orbitals hold 9.74 electrons, and dxy + dx²−y² − (dxz + dyz)/2 − dz² is +0.03, with z along the axis of Vzz; Cu2's d orbitals hold 9.74 electrons, and dxy + dx²−y² − (dxz + dyz)/2 − dz² is −0.03, with z along the axis of Vzz. These counts move charge from anions to cations, so they compare only between sites with like neighbours, and to about 0.03 electron. A positive imbalance makes Vzz more positive, but uneven p orbitals, which aren't counted, often outweigh it.", "At La and Ge, a coarser mesh of k-points may change the gradient by up to a quarter, or by 0.04 × 10²¹ V/m² where it is small.", "Where the asymmetry is near 1, Vzz's sign and axis say little."]}, "run_times": {"this_property": ["r²SCAN single point with electric field gradients, 2 runs (10 atoms): 20 s (1,152 k-points) and 32 s (2,160 k-points) on 16 vCPUs (AMD EPYC).", "r²SCAN single point (10 atoms, 480 k-points): 47 s on 4 vCPUs (AMD EPYC).", "Together these used 17 vCPU-minutes."]}}